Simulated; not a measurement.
{"material": "amorphous Ga₇₉Ge₂₁ oxide", "nominal_atomic_percent": {"Ga": 30.33, "Ge": 8.06, "O": 61.61}, "how_its_cells_were_made": "The learned potential PET-MAD-S 1.6 cooled 6 melts of about 99 atoms (starting temperature 3200 to 3600 K) at 71 to 80 K/ps, with its pressure corrected to DFT's, to 45% of their starting temperature, and then to 300 K in a few ps. VASP, in r²SCAN+rVV10 without spin, then relaxed each glass's atoms and volume at 0 K. Springs kept the hot anions from pairing. So fast a quench leaves more disorder than a real glass has, and the composition may really crystallise or unmix.", "cell": "Number 4 of 6. One cell's values scatter about the glass's.", "atoms_in_the_cell": {"Ga": 30, "Ge": 8, "O": 61}, "structure": {"method": "A learned potential's quench, last relaxed in r²SCAN+rVV10 by our DFT code.", "cubic_cell_side_angstrom": 10.767, "positions_angstrom": {"Ga": [[4.91, 6.32, 6.52], [10.32, 8.01, 0.41], [8.05, 2.62, 1.39], [9.31, 1.34, 4.12], [5.06, 3.24, 10.62], [1.99, 6.92, 1.85], [7.04, 10.68, 3.29], [1.56, 2.25, 7.57], [1.38, 10.0, 1.57], [2.22, 2.3, 0.87], [9.93, 3.88, 8.19], [2.53, 5.43, 4.99], [2.87, 8.21, 4.19], [0.06, 4.72, 0.62], [7.13, 1.29, 9.26], [5.76, 2.85, 3.09], [9.81, 6.2, 5.92], [6.99, 7.89, 1.0], [3.86, 0.22, 3.11], [5.86, 5.93, 3.37], [5.66, 8.71, 5.31], [0.26, 0.59, 9.7], [5.78, 8.96, 8.79], [10.76, 3.45, 5.21], [6.84, 4.33, 8.45], [8.76, 10.56, 0.89], [4.34, 0.11, 10.64], [8.82, 6.27, 9.4], [8.88, 9.18, 5.34], [1.73, 7.55, 6.76]], "Ge": [[4.66, 6.54, 0.28], [8.64, 4.69, 3.17], [2.18, 9.06, 9.3], [4.29, 2.94, 6.27], [0.95, 10.53, 5.18], [9.15, 9.09, 8.5], [2.09, 2.19, 3.99], [7.65, 1.94, 6.43]], "O": [[1.75, 8.59, 2.73], [9.75, 9.55, 6.94], [4.46, 4.91, 10.62], [6.06, 2.84, 6.21], [3.3, 7.11, 5.82], [4.97, 4.38, 3.51], [8.32, 1.49, 10.72], [2.13, 7.57, 8.46], [7.24, 9.64, 1.61], [9.27, 2.39, 5.69], [9.46, 10.32, 9.76], [0.29, 2.23, 8.92], [3.9, 4.67, 6.05], [2.84, 6.42, 3.43], [9.75, 4.86, 4.51], [0.31, 6.48, 1.26], [6.22, 2.91, 1.26], [9.26, 7.52, 4.92], [5.24, 8.47, 7.07], [10.22, 4.92, 9.71], [3.36, 2.44, 7.67], [1.01, 0.88, 0.64], [3.76, 1.9, 10.63], [7.68, 3.2, 3.36], [4.3, 9.41, 4.17], [8.58, 7.33, 0.37], [10.17, 9.55, 1.52], [10.09, 7.74, 9.19], [1.61, 3.95, 0.94], [3.85, 9.57, 9.42], [7.57, 8.46, 8.53], [3.67, 1.96, 4.92], [5.55, 0.99, 3.07], [3.44, 10.33, 1.42], [5.74, 7.73, 10.27], [6.03, 10.63, 9.87], [10.09, 10.39, 4.49], [1.2, 1.25, 6.02], [7.66, 6.05, 2.94], [7.48, 0.63, 7.6], [1.68, 9.02, 5.58], [5.73, 6.88, 4.93], [0.2, 2.21, 3.71], [7.2, 9.25, 4.48], [9.36, 4.02, 1.65], [7.6, 0.9, 4.89], [7.52, 5.13, 9.92], [5.78, 5.64, 7.86], [1.96, 0.26, 3.75], [5.55, 6.95, 1.83], [1.39, 10.46, 8.57], [3.06, 2.09, 2.51], [0.56, 3.74, 6.95], [8.21, 3.13, 7.86], [8.52, 0.96, 2.43], [3.09, 7.17, 0.44], [0.92, 6.2, 5.86], [9.15, 5.6, 7.49], [1.73, 3.87, 4.49], [1.27, 8.91, 0.02], [6.0, 2.77, 9.15]]}}, "density": {"method": "The volume that VASP's r²SCAN+rVV10 gave after the learned potential's quench.", "known_error": "It was 4% from the measured density (root mean square) in 45 oxide glasses and dense films.", "g_per_cm3": 4.85}, "thermal_conductivity": {"method": "Calculated by the harmonic theory of Allen and Feldman, in r²SCAN+rVV10 without spin, by our plane-wave PAW DFT code. That relaxed the cell's atoms again at its volume, to 0.003 eV/Å, and found its force constants by perturbation theory, at 500 eV and Γ. They were interpolated to 4×4×4 wavevectors, with the long-ranged forces of the Born charges. A mode's diffusivity sums its couplings to the others by the heat flux, and we gave that sum's delta function a Gaussian's standard deviation of 1.1 meV, which is four spacings of the lower half of the modes. The modes have Bose–Einstein statistics, and the structure is frozen at every temperature. Anharmonicity, the long free paths of sound waves, any electrons' heat and a film's interfaces are left out.", "known_error": "It usually reads low, and it failed its check on films. For about 55 bulk oxide glasses at room temperature, it gave a median 0.8 of the measured value, and 0.65 to 1.1 for eight in ten. About a quarter of those were measured as diffusivities, which we multiplied by our own heat capacities. For 19 oxide and nitride films the median was 0.8 too, but that range was 0.5 to 1.6, and it predicted the changes between one laboratory's films no better than assuming none. In–Zn and In–Ga–Zn oxides read 0.45 to 0.75, and no oxide of Hf or Zr could be checked. Other temperatures are nearly unchecked, and the cold values can be much lower still, as Si₃N₄'s was at 100 K.", "at_300_k_w_per_m_k": 0.772, "along_x_y_and_z_at_300_k_w_per_m_k": [0.788, 0.799, 0.728], "by_temperature_w_per_m_k": {"100 K": 0.439, "150 K": 0.577, "200 K": 0.667, "250 K": 0.728, "300 K": 0.772, "400 K": 0.826, "500 K": 0.857, "600 K": 0.876}}, "dielectric_response": {"method": "Perturbation theory in r²SCAN+rVV10 by our DFT code, on a shifted 2×2×2 mesh, with the ions' part from the harmonic modes at Γ. One soft mode can dominate that part in a cell.", "known_error": "These weren't themselves checked against measurements. In 356 oxide cells both constants were a median 2% above those of a method in VASP, whose static constant erred by about 25% against measured oxides. That one was 1.6 to 1.8 times too high for five of nine films with much La or Zr, and only 0.4 to 0.6 of the four highest measured constants, those of Nb₂O₅, SrTa₂O₆, LaLuO₃ and a bismuth borate.", "electronic_dielectric_constant": 3.38, "static_dielectric_constant": 10.2, "mean_born_charges_e": {"Ga": 2.95, "Ge": 3.44, "O": -1.9}}, "run_times": ["r²SCAN+rVV10 relaxation, perturbation theory with a field and Allen–Feldman sums in our DFT code (99 atoms): 594 s on 16 vCPUs (AMD EPYC)."]}